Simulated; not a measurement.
{"formula": "Pd2PtSb", "space_group": "P4/mmm", "property": "Bader charges", "method": {"name": "r²SCAN, with Bader's analysis of the density", "program": "our DFT code", "known_error": "In our tests on over 100 crystals, our DFT code's and VASP's mean charges of an element differed by 0.01 e in the median, and by about 0.3 e at most, in perchlorates, where our DFT code's match a calculation with all the electrons."}, "notes": ["A Bader charge is not an oxidation state: in a salt it's usually smaller, and in an alloy it also counts how the atoms share the space.", "Our own script averages the atoms' charges, and gives any maximum of the density on a bond between two like atoms of a non-metal or metalloid to those atoms.", "Electrons between the atoms, as in an electride, count as an atom's unless the density has a maximum there.", "The values leave out spin–orbit coupling."], "values": {"mean_charges_e": {"Pd": -0.13, "Pt": -0.51, "Sb": 0.76}, "mean_basin_volumes_Å3": {"Pd": 15.4, "Pt": 18.2, "Sb": 16.6}}, "structure": {"cell": {"a": 4.018, "c": 4.055}, "sites": [["Pd", "2e", 0, 0.5, 0.5], ["Pt", "1a", 0, 0, 0], ["Sb", "1c", 0.5, 0.5, 0]], "relaxed_in": "r²SCAN", "starting_structure": "a calculated one from the Alexandria database"}, "ground_state": {"method": "r²SCAN", "program": "our DFT code", "energy_above_hull_meV_per_atom": 86, "magnetic_order": "none"}, "run_times": {"this_property": ["Our DFT code, r²SCAN single point with Bader charges (4 atoms, 3,136 k-points): 10 s on 4 vCPUs (AMD EPYC)."]}}